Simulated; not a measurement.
{"formula": "Cs3W2NCl10", "space_group": "I4/mmm", "property": "effective masses", "method": {"name": "r²SCAN+U+rVV10 without spin–orbit coupling or phonons, as the bare bands' conductivity masses, averaged over each edge's carriers at 300 K", "program": "The DFT code and BoltzTraP2 26.3.1"}, "notes": ["A carrier's mass is the harmonic mean over directions.", "The distance to the next band is the least at one k-point, among the states within 0.1 eV of the edge.", "Spin–orbit coupling on its heavy atoms can change the masses markedly.", "The moments are held in their order, which a real crystal may have lost at 300 K. Another order, even of nearly the same energy, can halve or double a heavy mass.", "Values are capped at 50 mₑ. A heavier mass is only rough, and the interpolation's noise can make it far too light.", "These masses can depend strongly on the U, and with the same U two codes differed by a quarter in one of our tests. Real carriers in such a crystal may hop as small polarons, which are left out.", "The remaining notes are on the crystal's structure and ground state.", "The magnetic orders were compared without spin–orbit coupling, which is strong on W, and can change which is lowest.", "r²SCAN+U+rVV10 can choose the wrong magnetic order, or give one to a crystal that really has none."], "caution": "Some of these results are doubtful; see the notes after them.", "structure": {"cell": {"a": 7.297, "c": 18.044}, "sites": [["Cs", "2a", 0, 0, 0], ["Cs", "4d", 0, 0.5, 0.25], ["W", "4e", 0, 0, 0.3981], ["N", "2b", 0, 0, 0.5], ["Cl", "4e", 0, 0, 0.2574], ["Cl", "16m", 0.2296, 0.2296, 0.3891]], "relaxed_in": "r²SCAN+U+rVV10 (U = 3 eV on W)", "starting_structure": "a calculated one, made by putting other elements into a structure from the Materials Project or the Crystallography Open Database and relaxing it with the learned potential PET-OMat"}, "values": {"electron_mass_mₑ": 2.4, "electron_masses_by_direction_mₑ": {"in the ab plane": 1.6, "along c": "over 50"}, "electron_density_of_states_mass_mₑ": 2.4, "effective_density_of_conduction_states_at_300_K_per_cm3": 9.1e+19, "distance_to_the_next_conduction_band_of_its_spin_eV": 0.07, "hole_mass_mₑ": "over 50", "hole_masses_by_direction_mₑ": {"in the ab plane": 36, "along c": "over 50"}, "hole_density_of_states_mass_mₑ": 16, "effective_density_of_valence_states_at_300_K_per_cm3": 1.7e+21, "distance_to_the_next_valence_band_of_its_spin_eV": 0.0}, "ground_state": {"method": "r²SCAN+U+rVV10", "program": "dft", "energy_above_hull_meV_per_atom": 52, "magnetic_order": "antiferromagnetic", "kind_of_order_is_decided_in_this_method": false}, "notes_on_the_results": {"notes": ["Electrons: 1.62 mₑ in the ab plane and 94000 along c, with a harmonic mean of 2.43. Their density-of-states mass, with all bands and valleys, is 2.36 mₑ. At the edge's own wavevector, the next band of its spin lies 0.09 eV higher. Among the states within 0.1 eV of the edge, that vertical distance falls to about 0.07 eV.", "Holes: 36.1 mₑ in the ab plane and 1400 along c, with a harmonic mean of 54. Their density-of-states mass, with all bands and valleys, is 16.4 mₑ. At the edge's own wavevector, the next band of its spin lies 0.02 eV lower. Among the states within 0.1 eV of the edge, that vertical distance falls to zero.", "The magnetic cell is twice as large as the crystal's primitive cell. That folds the bands, so the next band can be the same one, brought from another wavevector.", "The remaining notes are on the crystal's structure and ground state.", "The magnetic order is undecided, since the lowest states are too close to rank with confidence.", "The gap in r²SCAN+U+rVV10 may be too narrow, but a U on Mo or W can also open a gap in a crystal that is really a metal."], "on_the_method": {"known_error": "We have no test on magnets or on bands as narrow as its holes', whose masses depend strongly on the functional and the U, and whose real carriers often hop as small polarons."}}, "run_times": {"this_property": ["r²SCAN+U+rVV10 single point with band energies, 6 runs (32 atoms, 50 k-points, spin-polarised): from 26 s (bands at 36 k-points) to 6.5 min (bands at 320 k-points) on 16 vCPUs, summing to 12 min.", "BoltzTraP2, band interpolation and Boltzmann transport (32 atoms, 8 bands, 88 irreducible k-points): 2 s on 4 vCPUs (AMD EPYC).", "Together these used 3.1 vCPU-hours."]}}